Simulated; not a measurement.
{"formula": "PrCuPb", "space_group": "P6_3/mmc", "property": "Seebeck coefficient against doping and temperature", "of": {"carriers": "holes"}, "method": {"name": "Boltzmann equation at a constant relaxation time, on HSE06's bands without spin–orbit coupling, as our own script fitted them to its levels and r²SCAN's", "program": "Our DFT code and BoltzTraP2 26.3.1", "known_error": "In our tests on five undoped semimetals at 300 K, it had the wrong sign in two, and missed the measured coefficients by 8 to 79 μV/K, while it gave another, Fe₂VAl, a false gap of about 1 eV. In later tests with our DFT code on ScAs and WSi₂, whose bands overlap by over 1 eV, it had the right signs, and missed their small coefficients by up to 7 μV/K. Our only test on a doped crystal whose bands overlap by over 0.1 eV in r²SCAN was Cu₃SbSe₄, which is really a semiconductor, and there it missed measured coefficients by up to 370 μV/K. Those tests were with spin–orbit coupling."}, "notes": ["Each mass is that of one parabolic band with as many holes and the same conductivity or Seebeck coefficient. Those are of the holes alone, and count the undoped crystal's own among them.", "The values without an axis are for grains of all orientations side by side.", "While one sign of carrier conducts, the coefficient depends on how the relaxation time changes with energy, and not on its length. The second set of values has scattering in proportion to the density of states, which in doped crystals missed measurements by more, nearly always falling short, and sometimes had the wrong sign. Among undoped semimetals it had the measured sign in CoSi, NbP, NbAs, TaAs and ScAs, but on r²SCAN's bands not in Fe₂VAl.", "Doping only moves the Fermi level in the static crystal's bands, which is crude at 10²¹ per cm³. Phonon drag and polarons are left out, and whether the crystal can be so doped or so heated isn't calculated.", "The remaining notes are on the crystal's structure and ground state.", "A real form can lie above another if it is made at high pressure or temperature. DFT can also misrank two forms, as r²SCAN puts rutile above anatase, and hcp Co above bcc.", "Pr is calculated as trivalent, with its 4f electrons held in the core, so their moment and levels are left out. Its PAW file is pslibrary's, regenerated with an added f projector that was set by agreement with VASP.", "The ground state's values with spin–orbit coupling are our DFT code's without it, plus the changes that VASP finds in r²SCAN, since our DFT code can't add it with our PAW files that hold 4f electrons in the core."], "caution": "Some of these results are doubtful; see the notes after them.", "structure": {"cell": {"a": 4.617, "c": 8.095}, "sites": [["Pr", "2a", 0, 0, 0], ["Cu", "2c", "1/3", "2/3", 0.25], ["Pb", "2d", "1/3", "2/3", 0.75]], "relaxed_in": "r²SCAN", "starting_structure": "a calculated one from the Materials Project"}, "values": {"net_doping_per_cm3": [1e+18, 1e+19, 1e+20, 1e+21], "seebeck_coefficient_microvolt_per_K": {"300 K": [-5, -5, -5, -6], "600 K": [-12, -12, -12, -10], "900 K": [-18, -18, -17, -12]}, "seebeck_coefficient_with_scattering_by_density_of_states_microvolt_per_K": {"300 K": [12, 12, 12, 1], "600 K": [14, 14, 14, 2], "900 K": [16, 15, 15, 1]}, "seebeck_coefficient_by_axis_microvolt_per_K": {"a": {"300 K": [-7, -7, -7, -8], "600 K": [-16, -16, -16, -15], "900 K": [-22, -22, -22, -19]}, "c": {"300 K": [7, 7, 7, 5], "600 K": [6, 6, 7, 10], "900 K": [-1, 0, 1, 12]}}, "conductivity_over_relaxation_time_1e18_per_ohm_m_s": {"300 K": [160, 160, 150, 140], "600 K": [160, 160, 160, 140], "900 K": [160, 160, 160, 140]}, "conductivity_over_relaxation_time_by_axis_1e18_per_ohm_m_s": {"a": {"300 K": [190, 190, 190, 170], "600 K": [190, 190, 190, 170], "900 K": [190, 190, 190, 170]}, "c": {"300 K": [80, 80, 81, 91], "600 K": [82, 82, 83, 91], "900 K": [86, 86, 87, 92]}}, "undoped_seebeck_coefficient_microvolt_per_K": {"300 K": -5, "600 K": -12, "900 K": -18}, "undoped_seebeck_coefficient_with_scattering_by_density_of_states_microvolt_per_K": {"300 K": 12, "600 K": 14, "900 K": 16}, "undoped_seebeck_coefficient_by_axis_microvolt_per_K": {"a": {"300 K": -7, "600 K": -16, "900 K": -22}, "c": {"300 K": 7, "600 K": 6, "900 K": -1}}, "undoped_conductivity_over_relaxation_time_1e18_per_ohm_m_s": {"300 K": 160, "600 K": 160, "900 K": 160}, "undoped_conductivity_over_relaxation_time_by_axis_1e18_per_ohm_m_s": {"a": {"300 K": 190, "600 K": 190, "900 K": 190}, "c": {"300 K": 80, "600 K": 82, "900 K": 86}}, "undoped_carriers_of_each_sign_per_cm3": {"300 K": 7.5e+20, "600 K": 7.9e+20, "900 K": 8.7e+20}, "fermi_level_below_the_valence_band_top_eV": {"300 K": [1.06, 1.06, 1.07, 1.21], "600 K": [1.07, 1.07, 1.08, 1.21], "900 K": [1.08, 1.08, 1.09, 1.21]}, "conductivity_mass_in_electron_masses": {"300 K": [0.29, 0.29, 0.29, 0.35], "600 K": [0.3, 0.3, 0.3, 0.36], "900 K": [0.31, 0.31, 0.32, 0.38]}, "seebeck_mass_in_electron_masses": {"300 K": [0.53, 0.53, 0.54, 0.43], "600 K": [0.45, 0.45, 0.46, 0.45], "900 K": [0.42, 0.42, 0.43, 0.45]}, "overlap_of_these_bands_eV": 1.4}, "ground_state": {"method": "r²SCAN", "program": "our DFT code", "energy_above_hull_meV_per_atom": 46, "magnetic_order_without_4f_moments": "none"}, "notes_on_the_results": {"notes": ["The bands are r²SCAN's, corrected by a fit to HSE06's own levels at 58 k-points. Near the edges the fit misses a point that is left out of it by about 5 meV, on average.", "The bands have an overlap of 1.40 eV, against an overlap of 1.23 eV in r²SCAN. A narrow gap or an overlap can change much with the method, and these results with it. The 4f electrons of Pr are held in the core. That leaves out their moments, which would scatter the carriers, and their levels, which may lie in the gap and trap them.", "Within 0.3 eV of their top, the valence bands have maxima at a point near k = (0, 0, 0.12) (2 valleys). Here k is in the reciprocal axes of the conventional cell. Valleys with a barrier of under 15 meV between them count as one.", "These bands leave out spin–orbit coupling, which our DFT code can't give with the PAW files that we made to hold 4f in the core. It would change the coefficient wherever it splits or moves a band's edge. In VASP's r²SCAN, the bands have an overlap of 1.25 eV with it, and an overlap of 1.21 eV without.", "BoltzTraP2 interpolated the bands from 673 k-points that symmetry leaves distinct, and misses further points in and around the overlap by about 6 meV.", "If the real crystal has a gap, even HSE06 may leave it too narrow or closed, since the structure was relaxed without one, which can move the bonds that set it.", "The undoped crystal's own electrons and holes change the coefficient by 10 μV/K or more up to 10²¹ per cm³ at 300 K, up to 10²¹ at 600 K and up to 10²¹ at 900 K, and the second set's often at heavier doping and lower temperature too. Those values, of which some even have their sign reversed, hang on the overlap, and on giving electrons and holes the same relaxation time.", "The undoped values hang on the overlap, and the coefficient above all on the assumption that electrons and holes have the same relaxation time. At 300, 600 and 900 K the two sets disagree even in its sign, so the bands alone don't settle it.", "No doping that was calculated gives the coefficient the carriers' own sign, so they have no power factor.", "The remaining notes are on the crystal's structure and ground state.", "The crystal lies 46 meV per atom above another structure of this formula, one from Alexandria in space group F-43m."]}, "run_times": {"this_property": ["Our DFT code, r²SCAN single point with band energies, 5 runs (6 atoms, 405 k-points): from 11 s (bands at 18 k-points) to 27 s (bands at 178 k-points) on 4 vCPUs (Intel Xeon), summing to 83 s.", "Our DFT code, r²SCAN single point with band energies, 2 runs (6 atoms, 405 k-points): 5 s (bands at 245 k-points) and 5 s (bands at 248 k-points) on 16 vCPUs (AMD EPYC).", "Gaussian-process model of a hybrid's correction to the bands, 3 runs: 1 to 2 s each on 4 vCPUs (Intel Xeon), summing to 4 s.", "Our DFT code, HSE06 single point with band energies, 2 runs (6 atoms, 75 k-points, light settings): 2.5 min (bands at 28 k-points) and 3.8 min (bands at 20 k-points) on 16 vCPUs (Intel Xeon).", "BoltzTraP2, band interpolation and Boltzmann transport (6 atoms, 12 bands, 673 irreducible k-points): 36 s on 4 vCPUs (Intel Xeon).", "BoltzTraP2, band interpolation and search for valleys (6 atoms, 12 bands, 673 irreducible k-points): 27 s on 4 vCPUs (Intel Xeon).", "Together these used 1.9 vCPU-hours."]}}